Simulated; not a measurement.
{"formula": "BaPd3S4", "space_group": "Pm-3n", "property": "optical response and colour of a metal", "method": {"name": "r²SCAN", "program": "dft", "known_error": "In our tests on 21 metals, its reflectance near 633 nm missed the measured one by 4 percentage points in the median, but by 19 to 28 in copper, TiN and AuAl₂, and in an earlier test by 38 in VN."}, "notes": ["The spectrum is that of independent particles, without local fields or spin–orbit coupling. The free electrons' damping isn't calculated, but taken as 0.1 eV. The transitions between bands are smeared by 0.1 eV, and their lifetimes, which would smooth peaks and dips, are left out.", "A reflectance is a flat surface's at normal incidence, and the colour is that of its mirror reflection in daylight. They and ε are means over polarisations. The film is free-standing and has that mean ε, and the sunlight is AM1.5G. The sphere is far smaller than the wavelength, and a value for a range is a mean over photon energy. The dip is the lowest clear local minimum from 390 to 750 nm, and its place is only rough."], "caution": "Some of these results are doubtful; see the notes after them.", "structure": {"cell": {"a": 6.86}, "sites": [["Ba", "2a", 0, 0, 0], ["Pd", "6c", 0.25, 0, 0.5], ["S", "8e", 0.25, 0.25, 0.25]], "relaxed_in": "r²SCAN", "starting_structure": "a guess, made by putting other elements into a known structure and scaling its cell"}, "values": {"unscreened_plasma_energy_of_free_electrons_eV": null, "lowest_plasmon_eV": null, "interband_onset_eV": null, "reflectance_percent": {"450 nm": 39, "550 nm": 41, "633 nm": 39, "650 nm": 38}, "permittivity_at_633_nm": {"ε1": 6.3, "ε2": 11}, "dip_in_reflectance": {"wavelength_nm": 650, "reflectance_percent": 38}, "interband_ε2": {"0.5 eV": 11, "0.75 eV": 19, "1 eV": 14, "1.25 eV": 14, "1.5 eV": 16, "2 eV": 12, "3 eV": 8.2, "5 eV": 4.4}, "colour_CIELAB": {"L*": 70, "a*": -3, "b*": 1, "C*": 3}, "sunlight_absorbed_by_an_opaque_piece_percent": 58, "daylight_through_a_10_nm_film_percent": 35, "absorption_of_a_small_sphere_in_water_um2_per_um3": {"400 to 700 nm": 18, "700 to 1350 nm": 5.3}, "mean_interband_ε2_from_800_to_2500_nm": 15}, "ground_state": {"method": "r²SCAN", "program": "dft", "energy_above_hull_meV_per_atom": 119, "magnetic_order": "none"}, "notes_on_the_results": {"notes": ["In this method it is a semimetal, whose few free carriers depend on how the Fermi level is smeared. Their plasma energy comes out about 1.2 eV, which is too rough to count as a value, and the plasmon gets none either.", "Up to 8 eV, the mean ε₂ of the transitions between bands has local peaks of 19 at 0.8 eV, 17 at 1.6 eV and 6.3 at 7.1 eV. It is already over 1 at 0.3 eV, the lowest energy that is looked at, so no onset is given.", "The absorption of a small sphere of it in water has no strong, clear peak between 0.5 and 5 eV, but rises to 56 μm² per μm³ by 5 eV. The sphere's plasmon needs ε₁ near −3.5 and a small ε₂."]}, "run_times": {"this_property": ["r²SCAN single point with independent-particle optics (16 atoms, 256 k-points, 222 bands, k·p interpolation between the k-points): 82 s on 4 vCPUs (AMD EPYC)."]}}